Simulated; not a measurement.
{"formula": "Tl4PbSe3", "space_group": "I4/mcm", "property": "spin–orbit splittings at the band edges", "method": {"name": "r²SCAN with spin–orbit coupling", "program": "dft", "known_error": "In our tests on 11 semiconductors with no atom heavier than tellurium, r²SCAN's split-off energies were typically 5% under the measured ones (in Carrier and Wei, arXiv:cond-mat/0403409), while its gaps are usually too narrow, and its spin splittings have had only one test against measurement (Sakano et al., arXiv:1205.3005)."}, "notes": ["The bands, and so the gap, were made self-consistent with spin–orbit coupling, with no atom moved.", "The remaining notes are on the crystal's structure and ground state.", "A real form can lie above another if it is made at high pressure or temperature. DFT can also misrank two forms, as r²SCAN puts rutile above anatase, and hcp Co above bcc.", "Without spin–orbit coupling, the gap in r²SCAN+rVV10 of a compound of Pb, Bi or Po can be far wider than the real one, as it is in PbTe and Bi₂Te₃."], "values": {"r²SCAN_gap_without_the_coupling_eV": 0.1, "r²SCAN_gap_with_the_coupling_eV": 0.0}, "measured": ["Measured on Tl4PbSe3 (tetragonal, P4/ncc): band gap 0.34 eV (single crystal, ellipsometry / UV-vis diffuse reflectance)."], "structure": {"cell": {"a": 8.469, "c": 12.605}, "sites": [["Tl", "16l", 0.1483, 0.6483, 0.1572], ["Pb", "4c", 0, 0, 0], ["Se", "4a", 0, 0, 0.25], ["Se", "8h", 0.3349, 0.8349, 0]], "relaxed_in": "r²SCAN+rVV10", "starting_structure": "a calculated one from the Materials Project"}, "ground_state": {"method": "r²SCAN+rVV10", "program": "dft", "energy_above_hull_meV_per_atom": 8, "magnetic_order": "none"}, "notes_on_the_results": {"notes": ["With the coupling any gap is under 0.05 eV in this functional, so there are no band edges to tell of.", "The remaining notes are on the crystal's structure and ground state.", "The crystal lies 8 meV per atom above another structure of this formula, one from the Materials Project in space group P4/ncc."]}, "run_times": {"this_property": ["r²SCAN single point, 2 runs (16 atoms): 33 s (3×3×3 k-mesh) and 44 s (200 k-points) on 4 vCPUs.", "r²SCAN single point with band energies, 3 runs (16 atoms, 5×5×5 k-mesh): from 12 s (bands at 3 k-points) to 29 s (bands at 59 k-points) on 4 vCPUs, summing to 58 s.", "r²SCAN+SOC single point with band energies (16 atoms, 75 k-points, with a search for the band edges over many further k-points): 1.9 min on 16 vCPUs (AMD EPYC).", "Together these used 40 vCPU-minutes."]}}